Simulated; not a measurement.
{"material": "amorphous SiO₂/largely crystalline HfO₂ with an oxide layer of 50% Ba and 50% Ga", "family": "dipole layers between amorphous silica and largely crystalline hafnia", "design": {"dopant": "Ga", "codopant": "Ba", "share": 50}, "added_cations_1e14_per_cm2": {"Ba": 3.63, "Ga": 3.63}, "method": "Learned potentials made this structure. NEP89 quenched the two films, and PET-MAD relaxed them, and then, with every mass set to 25 u, melted the middle of the stack at 5000 K, held it at 3200 K for 4.5 ps, cooled it to 1400 K in 9 ps and then to 100 K, and relaxed it. r²SCAN at 500 eV (PAW, Γ point, dipole correction) then relaxed it for up to 12 steps, towards 0.12 eV/Å. Atoms tagged 0 stayed where the potentials put them, and those tagged 2 moved as one body. The undoped stacks' and crystalline oxides' values were calculated beforehand in the DFT code, with the same PAW files. A threshold shift is the vacuum step of a blank, which is the same stack with a layer of HfO₂, less this stack's.", "check_against_measurements": "This method missed its check: for six elements, differences between mean shifts were 0.32 V off, where 0.25 was allowed and predicting no change gives 0.44. That supports a large change's direction, and not its size. The other quantities are unchecked. No measured shift was compared for Ba. No measured shift was compared for Ga.", "limits": "There is no silicon channel, gate metal or fixed charge, and the layer was put at the interface by hand. The potentials have no explicit long-range electrostatics. PET-MAD's energies favour large dipoles more than r²SCAN's do, so it probably exaggerates differences between layers. The slab's free faces can set its gap. The melt's height is fixed by an assumed volume for each oxide, which the added thickness mostly repeats.", "note": "This is one small glass. Its step scatters from glass to glass by 0.6 to 1.2 V, depending on the layer, so only the mean of many is a prediction. A state's shares are as the DFT code divides it among the atoms, and another division would give other shares.", "zero_of_the_shifts": "The blank only adds HfO₂ to HfO₂, which should shift nothing, yet its vacuum step lies 0.26 ± 0.05 V from that of the stack with no layer, for an unknown cause. So the zero of these shifts is unsure by about that much, and those from the blank were mostly more negative than the measured ones.", "threshold_shift_of_all_cells_V": {"mean": -0.695, "standard_error": 0.082, "cells": 128, "mean_from_the_stack_with_no_layer": -0.43}, "r2SCAN": {"vacuum_step_hafnia_less_silica_eV": -1.053, "slab_gap_eV": 3.561, "highest_filled_state_shares": {"Si": 0.03, "O": 0.94, "Hf": 0.01, "Ba": 0.01, "Ga": 0.01}, "lowest_empty_state_shares": {"Si": 0.01, "O": 0.55, "Hf": 0.23, "Ba": 0.08, "Ga": 0.13}, "threshold_shift_V": -0.474, "largest_force_left_eV_per_angstrom": 0.283, "dopants": {"Ba": {"effective_coordination_number": 4.57, "oxygen_bond_angstrom": 2.668, "share_of_its_oxygens_on_Si": 0.55, "share_of_its_oxygens_on_Hf": 0.4}, "Ga": {"effective_coordination_number": 3.85, "oxygen_bond_angstrom": 1.87, "share_of_its_oxygens_on_Si": 0.15, "share_of_its_oxygens_on_Hf": 0.69}}, "Si_O_Si_bridges": 46, "oxygens_on_one_Si": 5, "O_O_bonds": 0}, "structure_from_the_learned_potentials": {"cell_angstrom": [10.5, 10.5, 29.0], "elements": "Si Si O O Si O Si O Si Si O O O O O O Si O O Si O O Si O O O O O Si O O O O Si O O Si Si O O Si O Si Si O O Si Si O O O O O O Si O O O O O O O Si O O Si O Si Si O O Si O O O Hf Hf O Hf Hf O Hf Hf O O O O O O Hf O O O O O O O O O Hf Hf O O O Hf Hf O O O Hf O O O O Hf O Hf O O Hf Hf O Hf Hf Hf Hf O O O O O Hf O Hf O O O O O Hf O O O Hf O Ba Ba Ga O Ba O Ga O O O Ga Ba O O O Ga O", "tags": "101011110001111000100001101100000001100111100011101010011100011000010001112212221112122122111221222121121112122221211122121121211122221121211122111111111111111111", "positions_angstrom": [[0.593, 3.687, 11.711], [3.743, 7.962, 6.091], [0.634, 7.173, 12.385], [6.683, 7.696, 7.986], [9.916, 6.431, 11.75], [1.333, 7.977, 9.342], [5.57, 9.566, 11.866], [2.707, 5.629, 9.148], [7.82, 4.75, 7.144], [2.595, 2.684, 7.42], [5.491, 1.182, 6.257], [2.154, 3.92, 11.58], [3.953, 9.654, 11.948], [5.67, 0.54, 12.71], [6.056, 9.85, 10.33], [7.615, 5.301, 8.662], [2.109, 6.927, 8.4], [10.08, 1.79, 8.256], [6.359, 6.573, 10.509], [6.416, 6.373, 8.87], [4.412, 10.348, 8.219], [3.906, 3.559, 7.739], [4.159, 0.345, 6.683], [8.693, 0.847, 11.595], [6.154, 8.211, 12.512], [9.396, 4.462, 6.98], [4.372, 6.18, 15.514], [4.244, 1.216, 10.45], [6.806, 7.455, 6.374], [1.114, 6.364, 7.268], [6.284, 1.548, 8.753], [2.072, 2.208, 8.856], [2.573, 7.153, 5.238], [4.028, 4.717, 8.86], [5.128, 5.672, 8.207], [0.029, 3.185, 10.297], [10.2, 7.987, 9.47], [6.64, 1.864, 7.188], [7.368, 5.939, 6.118], [1.014, 1.293, 14.932], [1.131, 1.033, 13.343], [10.019, 4.809, 12.158], [9.971, 10.463, 11.325], [9.496, 8.738, 6.446], [3.752, 9.564, 5.79], [1.523, 3.654, 6.747], [4.108, 1.055, 12.074], [0.609, 1.937, 9.455], [4.457, 4.141, 10.302], [0.493, 5.216, 5.051], [8.452, 6.963, 12.208], [6.892, 3.44, 6.911], [0.403, 2.492, 12.863], [9.544, 8.254, 8.007], [1.056, 6.641, 5.676], [9.837, 6.538, 10.099], [9.678, 9.089, 10.524], [0.664, 0.663, 10.417], [3.296, 7.754, 7.655], [2.926, 1.389, 6.529], [8.011, 1.134, 6.79], [0.332, 10.273, 12.747], [3.774, 4.08, 11.81], [10.473, 7.84, 5.493], [5.292, 7.533, 5.758], [9.605, 1.288, 6.762], [10.063, 10.273, 6.381], [5.261, 0.474, 9.437], [0.107, 3.94, 6.043], [7.954, 8.522, 5.904], [10.096, 2.412, 5.654], [6.863, 6.777, 12.077], [3.114, 0.358, 18.224], [3.081, 6.016, 20.047], [1.87, 4.06, 22.132], [8.589, 0.558, 23.514], [6.823, 2.529, 18.665], [4.588, 7.564, 21.939], [3.342, 0.561, 23.524], [6.003, 2.31, 22.414], [0.709, 3.87, 18.44], [4.372, 7.6, 19.848], [1.788, 9.327, 18.742], [9.84, 4.063, 21.928], [2.939, 7.737, 17.928], [9.839, 0.562, 21.932], [4.638, 2.314, 23.89], [5.682, 9.344, 20.183], [4.588, 0.564, 21.936], [0.756, 5.811, 22.414], [0.507, 2.256, 20.324], [8.316, 7.245, 18.141], [0.512, 0.49, 18.294], [9.837, 7.562, 21.929], [1.869, 7.563, 22.134], [5.873, 0.933, 18.038], [9.887, 2.313, 23.888], [7.447, 9.312, 23.938], [7.446, 5.806, 23.943], [9.462, 7.574, 19.763], [6.003, 9.311, 22.416], [2.694, 2.577, 16.735], [0.078, 5.724, 16.821], [2.196, 2.311, 23.949], [1.398, 5.92, 18.291], [9.732, 0.502, 19.903], [5.66, 4.127, 18.373], [2.197, 9.311, 23.948], [0.532, 9.371, 20.365], [3.341, 7.561, 23.526], [7.118, 0.56, 22.122], [4.588, 4.068, 21.938], [1.868, 0.561, 22.136], [3.309, 2.507, 19.724], [0.756, 2.31, 22.418], [5.795, 2.227, 20.31], [3.417, 4.283, 15.922], [8.514, 2.13, 19.669], [9.888, 9.307, 23.888], [8.592, 7.557, 23.515], [9.7, 4.014, 19.794], [7.445, 2.308, 23.937], [4.538, 0.487, 19.749], [1.816, 2.138, 18.451], [0.755, 9.31, 22.417], [7.033, 5.793, 18.538], [7.119, 4.061, 22.124], [5.544, 7.252, 18.142], [5.695, 5.864, 20.271], [3.192, 9.266, 20.152], [7.115, 7.559, 22.13], [3.341, 4.06, 23.525], [9.887, 5.808, 23.885], [8.591, 4.058, 23.513], [9.307, 3.498, 15.218], [8.389, 5.684, 20.081], [4.638, 5.812, 23.9], [8.324, 4.077, 18.077], [2.195, 5.811, 23.945], [4.17, 4.368, 19.78], [8.569, 9.45, 19.562], [7.298, 5.624, 16.195], [4.64, 9.313, 23.894], [6.001, 5.808, 22.421], [3.15, 4.933, 17.821], [4.139, 0.852, 15.538], [2.868, 7.466, 13.112], [5.99, 5.296, 14.889], [6.59, 5.589, 13.166], [7.476, 2.689, 12.518], [2.709, 1.011, 12.978], [0.524, 3.122, 14.871], [4.924, 9.08, 15.928], [0.466, 7.792, 18.428], [4.419, 2.696, 12.446], [4.368, 7.583, 16.7], [7.176, 9.233, 17.313], [1.872, 4.292, 14.725], [4.008, 5.356, 12.687], [5.195, 3.625, 15.247], [9.029, 4.872, 16.384], [0.391, 5.795, 20.132]]}, "structure_after_r2SCAN": {"cell_angstrom": [10.5, 10.5, 29.0], "elements": "Si Si O O Si O Si O Si Si O O O O O O Si O O Si O O Si O O O O O Si O O O O Si O O Si Si O O Si O Si Si O O Si Si O O O O O O Si O O O O O O O Si O O Si O Si Si O O Si O O O Hf Hf O Hf Hf O Hf Hf O O O O O O Hf O O O O O O O O O Hf Hf O O O Hf Hf O O O Hf O O O O Hf O Hf O O Hf Hf O Hf Hf Hf Hf O O O O O Hf O Hf O O O O O Hf O O O Hf O Ba Ba Ga O Ba O Ga O O O Ga Ba O O O Ga O", "tags": "101011110001111000100001101100000001100111100011101010011100011000010001112212221112122122111221222121121112122221211122121121211122221121211122111111111111111111", "positions_angstrom": [[0.523, 3.785, 11.686], [3.743, 7.962, 6.091], [0.534, 7.303, 12.368], [6.683, 7.696, 7.986], [9.845, 6.515, 11.745], [1.331, 7.973, 9.347], [5.52, 9.645, 11.853], [2.712, 5.63, 9.141], [7.82, 4.75, 7.144], [2.595, 2.684, 7.42], [5.491, 1.182, 6.257], [2.081, 4.061, 11.478], [3.903, 9.706, 11.792], [5.563, 0.612, 12.67], [6.064, 9.892, 10.324], [7.615, 5.301, 8.662], [2.109, 6.927, 8.4], [10.08, 1.79, 8.256], [6.34, 6.619, 10.482], [6.416, 6.373, 8.87], [4.412, 10.348, 8.219], [3.906, 3.559, 7.739], [4.159, 0.345, 6.683], [8.58, 0.951, 11.38], [6.093, 8.284, 12.499], [9.396, 4.462, 6.98], [4.3, 6.631, 15.262], [4.264, 1.307, 10.408], [6.806, 7.455, 6.374], [1.114, 6.364, 7.268], [6.284, 1.548, 8.753], [2.072, 2.208, 8.856], [2.573, 7.153, 5.238], [4.028, 4.717, 8.86], [5.128, 5.672, 8.207], [-0.004, 3.296, 10.228], [10.194, 8.036, 9.474], [6.64, 1.864, 7.188], [7.368, 5.939, 6.118], [1.031, 1.402, 14.856], [1.011, 1.156, 13.272], [9.934, 4.904, 12.107], [9.883, 10.57, 11.274], [9.496, 8.738, 6.446], [3.752, 9.564, 5.79], [1.523, 3.654, 6.747], [4.004, 1.078, 12.021], [0.596, 2.008, 9.46], [4.463, 4.188, 10.332], [0.493, 5.216, 5.051], [8.398, 7.104, 12.191], [6.892, 3.44, 6.911], [0.348, 2.571, 12.754], [9.544, 8.254, 8.007], [1.056, 6.641, 5.676], [9.774, 6.605, 10.096], [9.671, 9.178, 10.474], [0.641, 0.757, 10.445], [3.296, 7.754, 7.655], [2.926, 1.389, 6.529], [8.011, 1.134, 6.79], [0.115, 10.411, 12.755], [3.672, 4.144, 11.82], [10.473, 7.84, 5.493], [5.292, 7.533, 5.758], [9.605, 1.288, 6.762], [10.063, 10.273, 6.381], [5.243, 0.481, 9.432], [0.107, 3.94, 6.043], [7.954, 8.522, 5.904], [10.096, 2.412, 5.654], [6.826, 6.872, 12.04], [2.962, 0.992, 17.971], [2.942, 6.606, 19.739], [1.696, 4.647, 21.862], [8.416, 1.146, 23.244], [6.69, 3.071, 18.39], [4.415, 8.152, 21.668], [3.169, 1.148, 23.253], [5.83, 2.898, 22.143], [0.573, 4.492, 18.27], [4.254, 8.184, 19.563], [1.637, 9.906, 18.45], [9.667, 4.651, 21.658], [2.802, 8.307, 17.59], [9.666, 1.149, 21.662], [4.465, 2.902, 23.62], [5.53, 9.911, 19.937], [4.415, 1.152, 21.666], [0.583, 6.398, 22.144], [0.35, 2.818, 20.061], [8.191, 7.812, 17.835], [0.361, 1.072, 18.051], [9.664, 8.15, 21.659], [1.696, 8.15, 21.864], [5.762, 1.446, 17.777], [9.714, 2.901, 23.618], [7.274, 9.899, 23.668], [7.273, 6.394, 23.673], [9.31, 8.166, 19.472], [5.83, 9.898, 22.146], [2.181, 3.175, 16.442], [0.025, 6.289, 16.508], [2.023, 2.899, 23.679], [1.271, 6.498, 18.035], [9.551, 1.062, 19.632], [5.55, 4.69, 18.13], [2.024, 9.899, 23.678], [0.373, 9.948, 20.088], [3.168, 8.149, 23.255], [6.945, 1.148, 21.852], [4.415, 4.656, 21.668], [1.695, 1.149, 21.865], [3.18, 3.098, 19.48], [0.582, 2.898, 22.147], [5.658, 2.786, 20.029], [3.216, 4.841, 15.601], [8.36, 2.696, 19.427], [9.714, 9.895, 23.618], [8.419, 8.145, 23.245], [9.533, 4.619, 19.558], [7.272, 2.896, 23.667], [4.42, 1.054, 19.468], [1.62, 2.721, 18.313], [0.582, 9.898, 22.147], [6.923, 6.361, 18.269], [6.946, 4.649, 21.853], [5.433, 7.821, 17.848], [5.547, 6.459, 20.001], [3.042, 9.83, 19.84], [6.942, 8.146, 21.86], [3.168, 4.648, 23.254], [9.714, 6.396, 23.615], [8.418, 4.646, 23.243], [9.461, 3.622, 15.486], [8.234, 6.298, 19.84], [4.465, 6.399, 23.63], [8.213, 4.651, 17.897], [2.022, 6.399, 23.674], [4.041, 4.958, 19.489], [8.409, 10.032, 19.214], [7.26, 5.982, 15.948], [4.467, 9.901, 23.624], [5.828, 6.396, 22.151], [3.01, 5.432, 17.536], [3.947, 1.369, 15.418], [2.786, 7.607, 12.932], [5.909, 5.527, 14.765], [6.532, 5.636, 13.04], [7.176, 2.89, 11.556], [2.574, 0.976, 12.837], [0.686, 3.274, 15.096], [4.823, 9.57, 15.602], [0.332, 8.367, 18.154], [4.247, 2.729, 12.444], [4.264, 8.094, 16.411], [7.152, 9.783, 16.801], [1.742, 4.586, 14.351], [3.948, 5.402, 12.72], [4.966, 3.97, 15.228], [9.04, 5.257, 16.188], [0.232, 6.414, 19.878]]}, "run_times": ["melt and quench of 2 cells with the learned potential PET-MAD, 64 runs (162 atoms): 2,363 to 5,085 s each on 4 vCPUs (AMD EPYC, Intel Xeon).", "r²SCAN relaxation, 128 runs (162 atoms): 105 to 721 s each on 16 vCPUs (AMD EPYC, Intel Xeon).", "HSE06 single point, 4 runs (162 atoms): 420 to 1,134 s each on 16 vCPUs (AMD EPYC, Intel Xeon)."]}